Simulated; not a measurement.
{"material": "amorphous Zr₀.₆Hf₀.₄O₁.₂₂N₀.₅₂ on 4H-SiC", "family": "amorphous insulators on GaN and silicon carbide", "design": {"channel": "4H-SiC", "host": "Zr", "guest": "Hf", "share": 0.4, "nitrogen": 0.3}, "what": "one periodic stack of amorphous Zr₀.₆Hf₀.₄O₁.₂₂N₀.₅₂ and 4H-SiC(0001), with two interfaces", "formula": "Hf14Zr21C120H24N22O49Si120", "method": "Quenched from the melt with the learned potential PET-MAD, and partly relaxed in r²SCAN with the channel's inner planes held. The barriers use this stack's line-up, HSE06 edges for the channel, and dielectric-dependent PBE0 edges for the vibrating glass. The channel is two mirrored halves, whose backs are capped with hydrogen and face each other across a gap.", "check_against_measurements": {"summary": "Barriers for holes were compared with 18 photoemission values from three groups, mostly of simple oxides on GaN. A change of insulator within one group's values was 0.63 eV off, against 1.03 eV for predicting no change, but among the metal oxides alone it was hardly better than predicting no change. Barriers for electrons failed the same check (1.6 eV off, no better than no change), and oxynitrides, the interface's own dipole and the other properties are unchecked.", "properties": {"barrier for holes": {"bar": "missed, with an error in a change of 0.63 eV, where 0.5 was allowed and predicting no change gives 1.03", "least_change_taken_as_resolved": "0.65 eV"}}, "failed": {"barrier for electrons": "an error in a change of 1.63 eV, against a bar of 0.50 and 1.60 for predicting no change"}}, "known_limit": "Against 12 measured cases on GaN and SiC, ten of this method's conduction edges were within about 0.8 eV, as often high as low. MgO's was about 3 eV too low, and that of an oxide of Al and Ti 1.5 eV too high. So a change in the barrier for electrons between insulators was no better than predicting none.", "caveats": ["By our own rule, a cell is partly crystallised if its cations' strongest Bragg peak is over half a perfect crystal's. Glassy ones have 0.15 to 0.4 of it, and some lie between.", "The hybrid's gaps of these glasses can miss those of real films by about 2 eV either way. Silica's is 9.9 eV against a measured 8.9 (Afanas'ev and Stesmans, 2000), and MgO's barriers on GaN are 2.3 eV for holes and 0.1 for electrons, against a measured 1.2 and 2.8 (Supardan and colleagues, 2019)."], "quench_ps": 13.8, "partly_crystallised": false, "strongest_bragg_peak_of_the_cations": 0.243, "barriers_ev": {"electrons": -0.418, "holes": 1.223}, "r2scan_gap_at_one_k_point_ev": 2.324, "largest_force_left_ev_angstrom": 0.068, "structure_from_learned_potential": {"lattice_angstrom": [[9.228, 5.328, 0.0], [-9.228, 5.328, 0.0], [0.0, 0.0, 44.178]], "sites_fractional": [["Si", 0.0042, 0.4958, 0.622], ["Si", 0.1667, 0.8338, 0.6201], ["Si", 0.9994, 0.999, 0.6199], ["Si", 0.1688, 0.3313, 0.6204], ["Si", 0.3346, 0.6679, 0.6194], ["Si", 0.3324, 0.1651, 0.621], ["Si", 0.5001, 0.4953, 0.6185], ["Si", 0.6668, 0.8277, 0.621], ["Si", 0.5009, 0.0009, 0.6219], ["Si", 0.6694, 0.3315, 0.6207], ["Si", 0.8354, 0.6642, 0.6223], ["Si", 0.8338, 0.1645, 0.6205], ["C", 0.1654, 0.6656, 0.6064], ["C", 0.3338, 0.9985, 0.6065], ["C", 0.1669, 0.1651, 0.606], ["C", 0.3343, 0.4992, 0.6056], ["C", 0.5038, 0.835, 0.6066], ["C", 0.5016, 0.3291, 0.606], ["C", 0.6697, 0.6644, 0.6065], ["C", 0.8314, 0.9966, 0.6069], ["C", 0.6674, 0.1654, 0.6064], ["C", 0.8365, 0.4987, 0.6076], ["C", 0.9988, 0.831, 0.6065], ["C", 0.0014, 0.3308, 0.6063], ["Si", 0.1659, 0.6663, 0.5635], ["Si", 0.3335, 0.9997, 0.5637], ["Si", 0.1668, 0.1665, 0.5634], ["Si", 0.3332, 0.4997, 0.5632], ["Si", 0.5011, 0.8341, 0.5637], ["Si", 0.5003, 0.3321, 0.5633], ["Si", 0.6677, 0.6667, 0.5635], ["Si", 0.8325, 0.9993, 0.5636], ["Si", 0.6665, 0.1664, 0.5636], ["Si", 0.834, 0.4999, 0.564], ["Si", 0.9995, 0.8326, 0.5636], ["Si", 0.0002, 0.3332, 0.5636], ["C", 0.1667, 0.5, 0.5492], ["C", 0.3333, 0.8333, 0.5492], ["C", 0.1667, 1.0, 0.5492], ["C", 0.3333, 0.3333, 0.5492], ["C", 0.5, 0.6667, 0.5492], ["C", 0.5, 0.1667, 0.5492], ["C", 0.6667, 0.5, 0.5492], ["C", 0.8333, 0.8333, 0.5492], ["C", 0.6667, 1.0, 0.5492], ["C", 0.8333, 0.3333, 0.5492], ["C", 0.0, 0.6667, 0.5492], ["C", 0.0, 0.1667, 0.5492], ["Si", 0.1667, 0.5, 0.5063], ["Si", 0.3333, 0.8333, 0.5063], ["Si", 0.1667, 1.0, 0.5063], ["Si", 0.3333, 0.3333, 0.5063], ["Si", 0.5, 0.6667, 0.5063], ["Si", 0.5, 0.1667, 0.5063], ["Si", 0.6667, 0.5, 0.5063], ["Si", 0.8333, 0.8333, 0.5063], ["Si", 0.6667, 1.0, 0.5063], ["Si", 0.8333, 0.3333, 0.5063], ["Si", 0.0, 0.6667, 0.5063], ["Si", 0.0, 0.1667, 0.5063], ["C", 0.1667, 0.6667, 0.4921], ["C", 0.3333, 0.0, 0.4921], ["C", 0.1667, 0.1667, 0.4921], ["C", 0.3333, 0.5, 0.4921], ["C", 0.5, 0.8333, 0.4921], ["C", 0.5, 0.3333, 0.4921], ["C", 0.6667, 0.6667, 0.4921], ["C", 0.8333, 0.0, 0.4921], ["C", 0.6667, 0.1667, 0.4921], ["C", 0.8333, 0.5, 0.4921], ["C", 0.0, 0.8333, 0.4921], ["C", 0.0, 0.3333, 0.4921], ["Si", 0.1667, 0.6667, 0.4493], ["Si", 0.3333, 0.0, 0.4493], ["Si", 0.1667, 0.1667, 0.4493], ["Si", 0.3333, 0.5, 0.4493], ["Si", 0.5, 0.8333, 0.4493], ["Si", 0.5, 0.3333, 0.4493], ["Si", 0.6667, 0.6667, 0.4493], ["Si", 0.8333, 0.0, 0.4493], ["Si", 0.6667, 0.1667, 0.4493], ["Si", 0.8333, 0.5, 0.4493], ["Si", 0.0, 0.8333, 0.4493], ["Si", 0.0, 0.3333, 0.4493], ["C", 1.0, 0.5, 0.4352], ["C", 0.1667, 0.8333, 0.4352], ["C", 0.0, 0.0, 0.4352], ["C", 0.1667, 0.3333, 0.4352], ["C", 0.3333, 0.6667, 0.4352], ["C", 0.3333, 0.1667, 0.4352], ["C", 0.5, 0.5, 0.4352], ["C", 0.6667, 0.8333, 0.4352], ["C", 0.5, 1.0, 0.4352], ["C", 0.6667, 0.3333, 0.4352], ["C", 0.8333, 0.6667, 0.4352], ["C", 0.8333, 0.1667, 0.4352], ["Si", 1.0, 0.5, 0.3923], ["Si", 0.1667, 0.8333, 0.3923], ["Si", 0.0, 0.0, 0.3923], ["Si", 0.1667, 0.3333, 0.3923], ["Si", 0.3333, 0.6667, 0.3923], ["Si", 0.3333, 0.1667, 0.3923], ["Si", 0.5, 0.5, 0.3923], ["Si", 0.6667, 0.8333, 0.3923], ["Si", 0.5, 1.0, 0.3923], ["Si", 0.6667, 0.3333, 0.3923], ["Si", 0.8333, 0.6667, 0.3923], ["Si", 0.8333, 0.1667, 0.3923], ["C", 0.1667, 0.6667, 0.3781], ["C", 0.3333, 0.0, 0.3781], ["C", 0.1667, 0.1667, 0.3781], ["C", 0.3333, 0.5, 0.3781], ["C", 0.5, 0.8333, 0.3781], ["C", 0.5, 0.3333, 0.3781], ["C", 0.6667, 0.6667, 0.3781], ["C", 0.8333, 0.0, 0.3781], ["C", 0.6667, 0.1667, 0.3781], ["C", 0.8333, 0.5, 0.3781], ["C", 0.0, 0.8333, 0.3781], ["C", 0.0, 0.3333, 0.3781], ["H", 0.1667, 0.6667, 0.3538], ["H", 0.3333, 0.0, 0.3538], ["H", 0.1667, 0.1667, 0.3538], ["H", 0.3333, 0.5, 0.3538], ["H", 0.5, 0.8333, 0.3538], ["H", 0.5, 0.3333, 0.3538], ["H", 0.6667, 0.6667, 0.3538], ["H", 0.8333, 0.0, 0.3538], ["H", 0.6667, 0.1667, 0.3538], ["H", 0.8333, 0.5, 0.3538], ["H", 0.0, 0.8333, 0.3538], ["H", 0.0, 0.3333, 0.3538], ["Si", 0.0048, 0.5065, 0.001], ["Si", 0.1633, 0.8373, 0.9998], ["Si", 0.9987, 0.0009, 0.9986], ["Si", 0.1691, 0.3389, 0.0013], ["Si", 0.3322, 0.6692, 0.9982], ["Si", 0.3336, 0.1692, 0.9988], ["Si", 0.4955, 0.5028, 0.0005], ["Si", 0.6666, 0.8382, 0.9996], ["Si", 0.4991, 0.0001, 0.9994], ["Si", 0.6658, 0.34, 0.9997], ["Si", 0.8308, 0.6682, 0.0018], ["Si", 0.8348, 0.1746, 0.998], ["C", 0.1686, 0.6724, 0.0142], ["C", 0.3333, 0.0026, 0.0135], ["C", 0.1664, 0.1684, 0.0133], ["C", 0.3329, 0.5045, 0.0147], ["C", 0.4989, 0.8347, 0.0137], ["C", 0.4989, 0.3368, 0.0137], ["C", 0.6642, 0.669, 0.014], ["C", 0.8341, 0.0058, 0.0132], ["C", 0.666, 0.171, 0.0127], ["C", 0.8342, 0.5025, 0.0143], ["C", 0.9969, 0.8354, 0.0146], ["C", 0.0008, 0.3371, 0.0142], ["Si", 0.1675, 0.6679, 0.0569], ["Si", 0.3335, 0.0003, 0.0566], ["Si", 0.1665, 0.1665, 0.0566], ["Si", 0.3333, 0.5011, 0.0572], ["Si", 0.4995, 0.8335, 0.0566], ["Si", 0.4996, 0.3336, 0.0568], ["Si", 0.6661, 0.6673, 0.0571], ["Si", 0.8337, 0.0014, 0.0564], ["Si", 0.6666, 0.1673, 0.0564], ["Si", 0.8336, 0.5003, 0.0573], ["Si", 0.9995, 0.8339, 0.0571], ["Si", 0.9999, 0.3335, 0.057], ["C", 0.1667, 0.5, 0.0711], ["C", 0.3333, 0.8333, 0.0711], ["C", 0.1667, 1.0, 0.0711], ["C", 0.3333, 0.3333, 0.0711], ["C", 0.5, 0.6667, 0.0711], ["C", 0.5, 0.1667, 0.0711], ["C", 0.6667, 0.5, 0.0711], ["C", 0.8333, 0.8333, 0.0711], ["C", 0.6667, 1.0, 0.0711], ["C", 0.8333, 0.3333, 0.0711], ["C", 0.0, 0.6667, 0.0711], ["C", 0.0, 0.1667, 0.0711], ["Si", 0.1667, 0.5, 0.114], ["Si", 0.3333, 0.8333, 0.114], ["Si", 0.1667, 1.0, 0.114], ["Si", 0.3333, 0.3333, 0.114], ["Si", 0.5, 0.6667, 0.114], ["Si", 0.5, 0.1667, 0.114], ["Si", 0.6667, 0.5, 0.114], ["Si", 0.8333, 0.8333, 0.114], ["Si", 0.6667, 1.0, 0.114], ["Si", 0.8333, 0.3333, 0.114], ["Si", 0.0, 0.6667, 0.114], ["Si", 0.0, 0.1667, 0.114], ["C", 0.1667, 0.6667, 0.1283], ["C", 0.3333, 0.0, 0.1283], ["C", 0.1667, 0.1667, 0.1283], ["C", 0.3333, 0.5, 0.1283], ["C", 0.5, 0.8333, 0.1283], ["C", 0.5, 0.3333, 0.1283], ["C", 0.6667, 0.6667, 0.1283], ["C", 0.8333, 0.0, 0.1283], ["C", 0.6667, 0.1667, 0.1283], ["C", 0.8333, 0.5, 0.1283], ["C", 0.0, 0.8333, 0.1283], ["C", 0.0, 0.3333, 0.1283], ["Si", 0.1667, 0.6667, 0.171], ["Si", 0.3333, 0.0, 0.171], ["Si", 0.1667, 0.1667, 0.171], ["Si", 0.3333, 0.5, 0.171], ["Si", 0.5, 0.8333, 0.171], ["Si", 0.5, 0.3333, 0.171], ["Si", 0.6667, 0.6667, 0.171], ["Si", 0.8333, 0.0, 0.171], ["Si", 0.6667, 0.1667, 0.171], ["Si", 0.8333, 0.5, 0.171], ["Si", 0.0, 0.8333, 0.171], ["Si", 0.0, 0.3333, 0.171], ["C", 1.0, 0.5, 0.1851], ["C", 0.1667, 0.8333, 0.1851], ["C", 0.0, 0.0, 0.1851], ["C", 0.1667, 0.3333, 0.1851], ["C", 0.3333, 0.6667, 0.1851], ["C", 0.3333, 0.1667, 0.1851], ["C", 0.5, 0.5, 0.1851], ["C", 0.6667, 0.8333, 0.1851], ["C", 0.5, 1.0, 0.1851], ["C", 0.6667, 0.3333, 0.1851], ["C", 0.8333, 0.6667, 0.1851], ["C", 0.8333, 0.1667, 0.1851], ["Si", 1.0, 0.5, 0.228], ["Si", 0.1667, 0.8333, 0.228], ["Si", 0.0, 0.0, 0.228], ["Si", 0.1667, 0.3333, 0.228], ["Si", 0.3333, 0.6667, 0.228], ["Si", 0.3333, 0.1667, 0.228], ["Si", 0.5, 0.5, 0.228], ["Si", 0.6667, 0.8333, 0.228], ["Si", 0.5, 1.0, 0.228], ["Si", 0.6667, 0.3333, 0.228], ["Si", 0.8333, 0.6667, 0.228], ["Si", 0.8333, 0.1667, 0.228], ["C", 0.1667, 0.6667, 0.2422], ["C", 0.3333, 0.0, 0.2422], ["C", 0.1667, 0.1667, 0.2422], ["C", 0.3333, 0.5, 0.2422], ["C", 0.5, 0.8333, 0.2422], ["C", 0.5, 0.3333, 0.2422], ["C", 0.6667, 0.6667, 0.2422], ["C", 0.8333, 0.0, 0.2422], ["C", 0.6667, 0.1667, 0.2422], ["C", 0.8333, 0.5, 0.2422], ["C", 0.0, 0.8333, 0.2422], ["C", 0.0, 0.3333, 0.2422], ["H", 0.1667, 0.6667, 0.2665], ["H", 0.3333, 0.0, 0.2665], ["H", 0.1667, 0.1667, 0.2665], ["H", 0.3333, 0.5, 0.2665], ["H", 0.5, 0.8333, 0.2665], ["H", 0.5, 0.3333, 0.2665], ["H", 0.6667, 0.6667, 0.2665], ["H", 0.8333, 0.0, 0.2665], ["H", 0.6667, 0.1667, 0.2665], ["H", 0.8333, 0.5, 0.2665], ["H", 0.0, 0.8333, 0.2665], ["H", 0.0, 0.3333, 0.2665], ["N", 0.9924, 0.636, 0.9118], ["Hf", 0.8415, 0.3153, 0.6863], ["N", 0.4778, 0.5081, 0.9002], ["N", 0.2374, 0.608, 0.8965], ["O", 0.202, 0.6696, 0.7109], ["N", 0.1571, 0.2975, 0.9023], ["O", 0.8608, 0.0642, 0.9046], ["Hf", 0.1943, 0.1723, 0.8092], ["N", 0.5046, 0.0087, 0.6612], ["N", 0.5675, 0.8411, 0.8975], ["N", 0.4557, 0.611, 0.7061], ["O", 0.834, 0.9834, 0.7519], ["O", 0.8922, 0.225, 0.7229], ["O", 0.9186, 0.5347, 0.8317], ["Zr", 0.033, 0.667, 0.6878], ["O", 0.6127, 0.327, 0.8354], ["O", 0.2856, 0.241, 0.7631], ["Zr", 0.6144, 0.6983, 0.8786], ["Zr", 0.6548, 0.2451, 0.8758], ["O", 0.5442, 0.407, 0.7153], ["O", 0.1758, 0.346, 0.9636], ["N", 0.2932, 0.9018, 0.9029], ["Hf", 0.2858, 0.0071, 0.859], ["O", 0.0012, 0.9992, 0.6568], ["O", 0.3451, 0.1001, 0.81], ["Hf", 0.0501, 0.565, 0.8732], ["O", 0.7662, 0.7161, 0.9092], ["O", 0.0765, 0.0666, 0.7231], ["O", 0.0495, 0.2375, 0.7922], ["O", 0.6673, 0.8466, 0.9627], ["O", 0.1527, 0.8386, 0.6581], ["O", 0.3426, 0.171, 0.9618], ["O", 0.0414, 0.8251, 0.7157], ["O", 0.7604, 0.3789, 0.7819], ["Zr", 0.9714, 0.8075, 0.9349], ["Hf", 0.4928, 0.168, 0.6846], ["O", 0.5089, 0.0828, 0.7674], ["O", 0.6626, 0.2373, 0.7186], ["Zr", 0.0831, 0.7283, 0.8035], ["N", 0.1799, 0.7786, 0.8452], ["Hf", 0.3176, 0.3043, 0.8752], ["O", 0.7555, 0.6661, 0.7289], ["O", 0.3414, 0.373, 0.8289], ["N", 0.414, 0.1925, 0.8886], ["Hf", 0.4695, 0.5699, 0.8119], ["Zr", 0.1502, 0.0135, 0.685], ["O", 0.3347, 0.0559, 0.7158], ["Zr", 0.4065, 0.0812, 0.9292], ["Zr", 0.9208, 0.8564, 0.7486], ["O", 0.0706, 0.3974, 0.8431], ["Hf", 0.6409, 0.5259, 0.9323], ["O", 0.2381, 0.8162, 0.7701], ["O", 0.8342, 0.1712, 0.6575], ["N", 0.1527, 0.1094, 0.8531], ["N", 0.843, 0.1924, 0.9582], ["Zr", 0.7361, 0.5181, 0.8127], ["N", 0.3226, 0.6577, 0.9595], ["O", 0.5075, 0.4875, 0.655], ["Hf", 0.6955, 0.0829, 0.7454], ["O", 0.074, 0.5407, 0.7846], ["Zr", 0.9286, 0.3387, 0.8071], ["O", 0.5756, 0.4898, 0.7796], ["O", 0.6724, 0.3643, 0.9619], ["Zr", 0.2366, 0.5063, 0.6852], ["Zr", 0.7176, 0.4561, 0.7422], ["O", 0.699, 0.4154, 0.9053], ["N", 0.9039, 0.349, 0.8934], ["O", 0.6578, 0.8066, 0.6597], ["O", 0.0927, 0.9627, 0.7824], ["O", 0.6762, 0.3249, 0.6592], ["Hf", 0.6694, 0.9849, 0.9323], ["N", 0.4916, 0.0245, 0.8501], ["O", 0.4862, 0.5018, 0.9627], ["O", 0.5031, 0.9966, 0.9617], ["O", 0.7859, 0.2142, 0.8427], ["N", 0.0076, 0.4878, 0.6618], ["Zr", 0.5776, 0.1428, 0.8114], ["N", 0.3333, 0.6773, 0.6573], ["Zr", 0.0539, 0.2117, 0.7457], ["Zr", 0.3112, 0.5029, 0.9295], ["O", 0.1765, 0.3387, 0.6574], ["O", 0.8851, 0.6878, 0.7837], ["O", 0.0113, 0.5119, 0.9635], ["O", 0.8175, 0.6604, 0.9636], ["O", 0.6171, 0.1346, 0.9147], ["Zr", 0.5004, 0.8309, 0.6828], ["N", 0.3289, 0.1598, 0.6597], ["N", 0.997, 0.9952, 0.959], ["O", 0.6675, 0.6411, 0.8352], ["O", 0.4544, 0.6868, 0.845], ["N", 0.1453, 0.8384, 0.9613], ["Zr", 0.0157, 0.1721, 0.9391], ["N", 0.4001, 0.614, 0.7738], ["N", 0.1946, 0.4214, 0.7327], ["O", 0.5484, 0.9126, 0.7245], ["Hf", 0.2353, 0.625, 0.7541], ["Zr", 0.6322, 0.6119, 0.6874], ["Zr", 0.4084, 0.4643, 0.7433], ["O", 0.8842, 0.5014, 0.7151], ["Hf", 0.8506, 0.3921, 0.9344], ["O", 0.7548, 0.1398, 0.789], ["Zr", 0.3022, 0.0358, 0.7604], ["Hf", 0.9736, 0.2287, 0.8729], ["O", 0.8351, 0.6591, 0.6604], ["Zr", 0.3934, 0.8077, 0.8718], ["Hf", 0.1981, 0.7172, 0.9332]]}, "structure_after_r2scan": {"lattice_angstrom": [[9.228, 5.328, 0.0], [-9.228, 5.328, 0.0], [0.0, 0.0, 44.178]], "sites_fractional": [["Si", 0.0029, 0.4977, 0.6208], ["Si", 0.1668, 0.8334, 0.6187], ["Si", 0.001, 0.9982, 0.6201], ["Si", 0.1649, 0.3274, 0.6196], ["Si", 0.3311, 0.6654, 0.6202], ["Si", 0.3352, 0.1659, 0.6213], ["Si", 0.4977, 0.4962, 0.6193], ["Si", 0.6659, 0.828, 0.6214], ["Si", 0.5013, 0.9995, 0.622], ["Si", 0.6723, 0.3329, 0.6206], ["Si", 0.834, 0.6645, 0.6204], ["Si", 0.8345, 0.1649, 0.6205], ["C", 0.1662, 0.6662, 0.6058], ["C", 0.3351, 0.9992, 0.6064], ["C", 0.168, 0.1639, 0.6058], ["C", 0.332, 0.4977, 0.6059], ["C", 0.5014, 0.8325, 0.6071], ["C", 0.5032, 0.332, 0.6068], ["C", 0.6663, 0.6638, 0.6064], ["C", 0.8323, 0.9965, 0.6073], ["C", 0.6676, 0.165, 0.6065], ["C", 0.8359, 0.499, 0.6065], ["C", 0.9991, 0.8313, 0.6058], ["C", 0.0004, 0.3307, 0.6059], ["Si", 0.1663, 0.6664, 0.5632], ["Si", 0.3339, 0.0, 0.5636], ["Si", 0.167, 0.166, 0.5634], ["Si", 0.333, 0.4997, 0.5633], ["Si", 0.5004, 0.8335, 0.5639], ["Si", 0.5006, 0.3328, 0.5636], ["Si", 0.6665, 0.6663, 0.5635], ["Si", 0.8328, 0.9992, 0.5638], ["Si", 0.6666, 0.1662, 0.5637], ["Si", 0.8337, 0.4997, 0.5636], ["Si", 0.9996, 0.8329, 0.5632], ["Si", 0.9999, 0.3329, 0.5634], ["C", 0.1667, 0.5, 0.5492], ["C", 0.3333, 0.8333, 0.5492], ["C", 0.1667, 1.0, 0.5492], ["C", 0.3333, 0.3333, 0.5492], ["C", 0.5, 0.6667, 0.5492], ["C", 0.5, 0.1667, 0.5492], ["C", 0.6667, 0.5, 0.5492], ["C", 0.8333, 0.8333, 0.5492], ["C", 0.6667, 1.0, 0.5492], ["C", 0.8333, 0.3333, 0.5492], ["C", 0.0, 0.6667, 0.5492], ["C", 0.0, 0.1667, 0.5492], ["Si", 0.1667, 0.5, 0.5063], ["Si", 0.3333, 0.8333, 0.5063], ["Si", 0.1667, 1.0, 0.5063], ["Si", 0.3333, 0.3333, 0.5063], ["Si", 0.5, 0.6667, 0.5063], ["Si", 0.5, 0.1667, 0.5063], ["Si", 0.6667, 0.5, 0.5063], ["Si", 0.8333, 0.8333, 0.5063], ["Si", 0.6667, 1.0, 0.5063], ["Si", 0.8333, 0.3333, 0.5063], ["Si", 0.0, 0.6667, 0.5063], ["Si", 0.0, 0.1667, 0.5063], ["C", 0.1667, 0.6667, 0.4921], ["C", 0.3333, 0.0, 0.4921], ["C", 0.1667, 0.1667, 0.4921], ["C", 0.3333, 0.5, 0.4921], ["C", 0.5, 0.8333, 0.4921], ["C", 0.5, 0.3333, 0.4921], ["C", 0.6667, 0.6667, 0.4921], ["C", 0.8333, 0.0, 0.4921], ["C", 0.6667, 0.1667, 0.4921], ["C", 0.8333, 0.5, 0.4921], ["C", 0.0, 0.8333, 0.4921], ["C", 0.0, 0.3333, 0.4921], ["Si", 0.1667, 0.6667, 0.4493], ["Si", 0.3333, 0.0, 0.4493], ["Si", 0.1667, 0.1667, 0.4493], ["Si", 0.3333, 0.5, 0.4493], ["Si", 0.5, 0.8333, 0.4493], ["Si", 0.5, 0.3333, 0.4493], ["Si", 0.6667, 0.6667, 0.4493], ["Si", 0.8333, 0.0, 0.4493], ["Si", 0.6667, 0.1667, 0.4493], ["Si", 0.8333, 0.5, 0.4493], ["Si", 0.0, 0.8333, 0.4493], ["Si", 0.0, 0.3333, 0.4493], ["C", 1.0, 0.5, 0.4352], ["C", 0.1667, 0.8333, 0.4352], ["C", 0.0, 0.0, 0.4352], ["C", 0.1667, 0.3333, 0.4352], ["C", 0.3333, 0.6667, 0.4352], ["C", 0.3333, 0.1667, 0.4352], ["C", 0.5, 0.5, 0.4352], ["C", 0.6667, 0.8333, 0.4352], ["C", 0.5, 1.0, 0.4352], ["C", 0.6667, 0.3333, 0.4352], ["C", 0.8333, 0.6667, 0.4352], ["C", 0.8333, 0.1667, 0.4352], ["Si", 1.0, 0.5, 0.3923], ["Si", 0.1667, 0.8333, 0.3923], ["Si", 0.0, 0.0, 0.3923], ["Si", 0.1667, 0.3333, 0.3923], ["Si", 0.3333, 0.6667, 0.3923], ["Si", 0.3333, 0.1667, 0.3923], ["Si", 0.5, 0.5, 0.3923], ["Si", 0.6667, 0.8333, 0.3923], ["Si", 0.5, 1.0, 0.3923], ["Si", 0.6667, 0.3333, 0.3923], ["Si", 0.8333, 0.6667, 0.3923], ["Si", 0.8333, 0.1667, 0.3923], ["C", 0.1667, 0.6667, 0.3781], ["C", 0.3333, 0.0, 0.3781], ["C", 0.1667, 0.1667, 0.3781], ["C", 0.3333, 0.5, 0.3781], ["C", 0.5, 0.8333, 0.3781], ["C", 0.5, 0.3333, 0.3781], ["C", 0.6667, 0.6667, 0.3781], ["C", 0.8333, 0.0, 0.3781], ["C", 0.6667, 0.1667, 0.3781], ["C", 0.8333, 0.5, 0.3781], ["C", 0.0, 0.8333, 0.3781], ["C", 0.0, 0.3333, 0.3781], ["H", 0.1667, 0.6667, 0.3538], ["H", 0.3333, 0.0, 0.3538], ["H", 0.1667, 0.1667, 0.3538], ["H", 0.3333, 0.5, 0.3538], ["H", 0.5, 0.8333, 0.3538], ["H", 0.5, 0.3333, 0.3538], ["H", 0.6667, 0.6667, 0.3538], ["H", 0.8333, 0.0, 0.3538], ["H", 0.6667, 0.1667, 0.3538], ["H", 0.8333, 0.5, 0.3538], ["H", 0.0, 0.8333, 0.3538], ["H", 0.0, 0.3333, 0.3538], ["Si", 0.0006, 0.503, 0.0006], ["Si", 0.1633, 0.8339, 0.0], ["Si", 0.9996, 0.9995, 0.9989], ["Si", 0.1697, 0.3394, 0.0012], ["Si", 0.3313, 0.6682, 0.998], ["Si", 0.3332, 0.1672, 0.9989], ["Si", 0.4954, 0.5014, 0.0005], ["Si", 0.6666, 0.8362, 0.9998], ["Si", 0.5, 0.9992, 0.9992], ["Si", 0.6635, 0.3365, 0.0004], ["Si", 0.8299, 0.665, 0.0021], ["Si", 0.8363, 0.1707, 0.9991], ["C", 0.1664, 0.6685, 0.0141], ["C", 0.3338, 0.0011, 0.0134], ["C", 0.1669, 0.1683, 0.0133], ["C", 0.3334, 0.504, 0.0146], ["C", 0.499, 0.8339, 0.0136], ["C", 0.4976, 0.3351, 0.014], ["C", 0.664, 0.6676, 0.0141], ["C", 0.8342, 0.0027, 0.0137], ["C", 0.6666, 0.169, 0.0129], ["C", 0.8319, 0.4997, 0.0148], ["C", 0.9967, 0.8332, 0.0146], ["C", 0.0011, 0.3361, 0.0144], ["Si", 0.167, 0.6669, 0.0567], ["Si", 0.3336, 0.0, 0.0565], ["Si", 0.1666, 0.1666, 0.0565], ["Si", 0.3334, 0.501, 0.0571], ["Si", 0.4993, 0.8331, 0.0565], ["Si", 0.4993, 0.3333, 0.0569], ["Si", 0.6659, 0.6669, 0.057], ["Si", 0.8337, 0.0007, 0.0566], ["Si", 0.6666, 0.1668, 0.0565], ["Si", 0.8332, 0.4998, 0.0573], ["Si", 0.9993, 0.8334, 0.0571], ["Si", 0.0001, 0.3335, 0.057], ["C", 0.1667, 0.5, 0.0711], ["C", 0.3333, 0.8333, 0.0711], ["C", 0.1667, 1.0, 0.0711], ["C", 0.3333, 0.3333, 0.0711], ["C", 0.5, 0.6667, 0.0711], ["C", 0.5, 0.1667, 0.0711], ["C", 0.6667, 0.5, 0.0711], ["C", 0.8333, 0.8333, 0.0711], ["C", 0.6667, 1.0, 0.0711], ["C", 0.8333, 0.3333, 0.0711], ["C", 0.0, 0.6667, 0.0711], ["C", 0.0, 0.1667, 0.0711], ["Si", 0.1667, 0.5, 0.114], ["Si", 0.3333, 0.8333, 0.114], ["Si", 0.1667, 1.0, 0.114], ["Si", 0.3333, 0.3333, 0.114], ["Si", 0.5, 0.6667, 0.114], ["Si", 0.5, 0.1667, 0.114], ["Si", 0.6667, 0.5, 0.114], ["Si", 0.8333, 0.8333, 0.114], ["Si", 0.6667, 1.0, 0.114], ["Si", 0.8333, 0.3333, 0.114], ["Si", 0.0, 0.6667, 0.114], ["Si", 0.0, 0.1667, 0.114], ["C", 0.1667, 0.6667, 0.1283], ["C", 0.3333, 0.0, 0.1283], ["C", 0.1667, 0.1667, 0.1283], ["C", 0.3333, 0.5, 0.1283], ["C", 0.5, 0.8333, 0.1283], ["C", 0.5, 0.3333, 0.1283], ["C", 0.6667, 0.6667, 0.1283], ["C", 0.8333, 0.0, 0.1283], ["C", 0.6667, 0.1667, 0.1283], ["C", 0.8333, 0.5, 0.1283], ["C", 0.0, 0.8333, 0.1283], ["C", 0.0, 0.3333, 0.1283], ["Si", 0.1667, 0.6667, 0.171], ["Si", 0.3333, 0.0, 0.171], ["Si", 0.1667, 0.1667, 0.171], ["Si", 0.3333, 0.5, 0.171], ["Si", 0.5, 0.8333, 0.171], ["Si", 0.5, 0.3333, 0.171], ["Si", 0.6667, 0.6667, 0.171], ["Si", 0.8333, 0.0, 0.171], ["Si", 0.6667, 0.1667, 0.171], ["Si", 0.8333, 0.5, 0.171], ["Si", 0.0, 0.8333, 0.171], ["Si", 0.0, 0.3333, 0.171], ["C", 1.0, 0.5, 0.1851], ["C", 0.1667, 0.8333, 0.1851], ["C", 0.0, 0.0, 0.1851], ["C", 0.1667, 0.3333, 0.1851], ["C", 0.3333, 0.6667, 0.1851], ["C", 0.3333, 0.1667, 0.1851], ["C", 0.5, 0.5, 0.1851], ["C", 0.6667, 0.8333, 0.1851], ["C", 0.5, 1.0, 0.1851], ["C", 0.6667, 0.3333, 0.1851], ["C", 0.8333, 0.6667, 0.1851], ["C", 0.8333, 0.1667, 0.1851], ["Si", 1.0, 0.5, 0.228], ["Si", 0.1667, 0.8333, 0.228], ["Si", 0.0, 0.0, 0.228], ["Si", 0.1667, 0.3333, 0.228], ["Si", 0.3333, 0.6667, 0.228], ["Si", 0.3333, 0.1667, 0.228], ["Si", 0.5, 0.5, 0.228], ["Si", 0.6667, 0.8333, 0.228], ["Si", 0.5, 1.0, 0.228], ["Si", 0.6667, 0.3333, 0.228], ["Si", 0.8333, 0.6667, 0.228], ["Si", 0.8333, 0.1667, 0.228], ["C", 0.1667, 0.6667, 0.2422], ["C", 0.3333, 0.0, 0.2422], ["C", 0.1667, 0.1667, 0.2422], ["C", 0.3333, 0.5, 0.2422], ["C", 0.5, 0.8333, 0.2422], ["C", 0.5, 0.3333, 0.2422], ["C", 0.6667, 0.6667, 0.2422], ["C", 0.8333, 0.0, 0.2422], ["C", 0.6667, 0.1667, 0.2422], ["C", 0.8333, 0.5, 0.2422], ["C", 0.0, 0.8333, 0.2422], ["C", 0.0, 0.3333, 0.2422], ["H", 0.1667, 0.6667, 0.2665], ["H", 0.3333, 0.0, 0.2665], ["H", 0.1667, 0.1667, 0.2665], ["H", 0.3333, 0.5, 0.2665], ["H", 0.5, 0.8333, 0.2665], ["H", 0.5, 0.3333, 0.2665], ["H", 0.6667, 0.6667, 0.2665], ["H", 0.8333, 0.0, 0.2665], ["H", 0.6667, 0.1667, 0.2665], ["H", 0.8333, 0.5, 0.2665], ["H", 0.0, 0.8333, 0.2665], ["H", 0.0, 0.3333, 0.2665], ["N", 0.0429, 0.7057, 0.906], ["Hf", 0.8632, 0.3251, 0.6856], ["N", 0.4889, 0.5171, 0.9], ["N", 0.2582, 0.6273, 0.8958], ["O", 0.2816, 0.7218, 0.7126], ["N", 0.1707, 0.3052, 0.9023], ["O", 0.8741, 0.0813, 0.9045], ["Hf", 0.228, 0.1861, 0.8079], ["N", 0.5069, 0.0048, 0.6615], ["N", 0.5908, 0.8513, 0.8966], ["N", 0.4944, 0.6288, 0.7083], ["O", 0.8651, 0.9922, 0.7525], ["O", 0.9235, 0.2367, 0.7223], ["O", 0.9549, 0.5599, 0.8303], ["Zr", 0.1035, 0.6759, 0.6878], ["O", 0.6431, 0.3478, 0.8348], ["O", 0.3144, 0.2471, 0.7618], ["Zr", 0.6348, 0.705, 0.8784], ["Zr", 0.679, 0.2668, 0.8747], ["O", 0.5823, 0.425, 0.7147], ["O", 0.177, 0.3502, 0.9635], ["N", 0.3464, 0.9357, 0.9028], ["Hf", 0.3192, 0.0263, 0.8583], ["O", 0.0105, 0.997, 0.657], ["O", 0.3817, 0.1182, 0.809], ["Hf", 0.0761, 0.599, 0.8729], ["O", 0.7741, 0.7177, 0.9107], ["O", 0.0969, 0.0656, 0.7225], ["O", 0.0839, 0.2517, 0.79], ["O", 0.6703, 0.8457, 0.9629], ["O", 0.1607, 0.8381, 0.6567], ["O", 0.3427, 0.1677, 0.9617], ["O", 0.0691, 0.8222, 0.7135], ["O", 0.7856, 0.3882, 0.7818], ["Zr", 0.975, 0.8066, 0.9364], ["Hf", 0.5095, 0.1717, 0.6846], ["O", 0.5438, 0.0888, 0.7675], ["O", 0.6923, 0.2519, 0.7182], ["Zr", 0.1167, 0.7465, 0.8021], ["N", 0.2166, 0.8002, 0.8439], ["Hf", 0.3319, 0.3159, 0.8743], ["O", 0.7867, 0.6796, 0.7269], ["O", 0.3672, 0.3858, 0.8283], ["N", 0.4436, 0.2171, 0.8879], ["Hf", 0.4995, 0.5814, 0.8118], ["Zr", 0.1616, 0.0087, 0.684], ["O", 0.3564, 0.0613, 0.7161], ["Zr", 0.4414, 0.1157, 0.929], ["Zr", 0.9514, 0.8638, 0.7469], ["O", 0.0974, 0.4046, 0.8422], ["Hf", 0.6448, 0.5272, 0.9328], ["O", 0.2779, 0.8239, 0.7708], ["O", 0.8384, 0.1737, 0.6575], ["N", 0.1869, 0.1209, 0.8515], ["N", 0.8472, 0.1812, 0.9593], ["Zr", 0.7685, 0.5362, 0.8116], ["N", 0.3243, 0.6617, 0.9593], ["O", 0.4876, 0.4932, 0.657], ["Hf", 0.7329, 0.0957, 0.7454], ["O", 0.1018, 0.5501, 0.7829], ["Zr", 0.9665, 0.3545, 0.8061], ["O", 0.6056, 0.5051, 0.7799], ["O", 0.6618, 0.3493, 0.9623], ["Zr", 0.3041, 0.4925, 0.6815], ["Zr", 0.7637, 0.475, 0.741], ["O", 0.7173, 0.4267, 0.9072], ["N", 0.9247, 0.3802, 0.8941], ["O", 0.6538, 0.808, 0.6595], ["O", 0.1262, 0.9604, 0.7823], ["O", 0.6842, 0.3287, 0.6589], ["Hf", 0.6778, 0.9863, 0.9327], ["N", 0.5287, 0.0487, 0.8502], ["O", 0.4874, 0.5015, 0.9627], ["O", 0.5088, 0.9989, 0.9612], ["O", 0.8143, 0.2352, 0.8424], ["N", 0.0042, 0.4964, 0.6598], ["Zr", 0.6157, 0.163, 0.8106], ["N", 0.32, 0.6646, 0.659], ["Zr", 0.0868, 0.2225, 0.7437], ["Zr", 0.3177, 0.5131, 0.9287], ["O", 0.1683, 0.3237, 0.6566], ["O", 0.9133, 0.6902, 0.7799], ["O", 0.989, 0.4975, 0.9634], ["O", 0.817, 0.653, 0.9642], ["O", 0.6509, 0.1577, 0.9157], ["Zr", 0.4981, 0.8308, 0.6858], ["N", 0.3427, 0.1628, 0.6603], ["N", 0.0023, 0.9967, 0.9594], ["O", 0.697, 0.6528, 0.8355], ["O", 0.482, 0.7021, 0.8438], ["N", 0.1463, 0.8306, 0.962], ["Zr", 0.0289, 0.1733, 0.9389], ["N", 0.4253, 0.617, 0.7738], ["N", 0.2312, 0.4301, 0.729], ["O", 0.5886, 0.9286, 0.7239], ["Hf", 0.2667, 0.6295, 0.7531], ["Zr", 0.6612, 0.6241, 0.6867], ["Zr", 0.4465, 0.4753, 0.7439], ["O", 0.9369, 0.5181, 0.7167], ["Hf", 0.8359, 0.3562, 0.9367], ["O", 0.7921, 0.1553, 0.7891], ["Zr", 0.3377, 0.0406, 0.7608], ["Hf", 0.9858, 0.2537, 0.8741], ["O", 0.8261, 0.6612, 0.6575], ["Zr", 0.4251, 0.8267, 0.8697], ["Hf", 0.2345, 0.7571, 0.931]]}, "definitions": "The barrier for holes is the channel's valence edge less the insulator's, and that for electrons is the insulator's conduction edge less the channel's. By our own rule, the glass's valence edge passes over one filled level for every 20 anions, which in oxides usually puts it 0.2 to 0.7 eV under the highest, and with nitrogen can put it further. Its conduction edge passes over up to as many empty levels that are spread over fewer than ten atoms.", "run_times": ["r²SCAN and HSE06 on the channel's crystal (8 atoms): 8 s on 16 vCPUs (Intel Xeon).", "melt, quench and vibrations of the glass with PET-MAD, 6 runs (104 atoms): 1,977 to 2,547 s each on 4 vCPUs (AMD EPYC).", "r²SCAN relaxation of the glass in the DFT code, 6 runs (104 atoms): 116 to 1,051 s each on 16 vCPUs (AMD EPYC, Intel Xeon).", "levels of the glass in the DFT code, once with HSE06 and twice with dielectric-dependent PBE0, 6 runs (104 atoms): 361 to 613 s each on 16 vCPUs (AMD EPYC, Intel Xeon).", "melt and quench of the insulator on the channel with PET-MAD, 10 runs (274 atoms): 1,309 to 3,996 s each on 16 vCPUs (AMD EPYC).", "r²SCAN relaxation of the stack in the DFT code, 10 runs (370 atoms): 213 to 628 s each on 16 vCPUs (AMD EPYC, Intel Xeon)."]}